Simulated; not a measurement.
{"material": "amorphous SiO₂/largely crystalline HfO₂ with an oxide layer of 50% Eu and 50% Zr", "family": "dipole layers between amorphous silica and largely crystalline hafnia", "design": {"dopant": "Zr", "codopant": "Eu", "share": 50}, "added_cations_1e14_per_cm2": {"Eu": 3.63, "Zr": 3.63}, "method": "Learned potentials made this structure. NEP89 quenched the two films, and PET-MAD relaxed them, and then, with every mass set to 25 u, melted the middle of the stack at 5000 K, held it at 3200 K for 4.5 ps, cooled it to 1400 K in 9 ps and then to 100 K, and relaxed it. r²SCAN in VASP at 420 eV (PAW, Γ point, dipole correction) then relaxed it for up to 12 steps, towards 0.12 eV/Å. Atoms tagged 0 stayed where the potentials put them, and those tagged 2 moved as one body. A threshold shift is the vacuum step of a blank, which is the same stack with a layer of HfO₂, less this stack's. The learned potential is poor for open 4f shells, so it melted Y in place of Eu, and only the DFT relaxation tells the two apart. There Eu is trivalent, with its 4f electrons held in the core, so their levels are left out of the gap. Our DFT code has no PAW file of Eu, Gd or Yb with 4f in the core, so VASP calculated these cells. The undoped ones are our DFT code's.", "check_against_measurements": "This method missed its check: for six elements, differences between mean shifts were 0.32 V off, where 0.25 was allowed and predicting no change gives 0.44. That supports a large change's direction, and not its size. The other quantities are unchecked. No measured shift was compared for Eu. No measured shift was compared for Zr.", "limits": "There is no silicon channel, gate metal or fixed charge, and the layer was put at the interface by hand. The potentials have no explicit long-range electrostatics. PET-MAD's energies favour large dipoles more than r²SCAN's do, so it probably exaggerates differences between layers. The slab's free faces can set its gap. The melt's height is fixed by an assumed volume for each oxide, which the added thickness mostly repeats.", "note": "This is one small glass. Its step scatters from glass to glass by 0.6 to 1.2 V, depending on the layer, so only the mean of many is a prediction. A state's shares are of its weight inside VASP's PAW spheres, and another division would give other shares.", "zero_of_the_shifts": "The blank only adds HfO₂ to HfO₂, which should shift nothing, yet its vacuum step lies 0.26 ± 0.05 V from that of the stack with no layer, for an unknown cause. So the zero of these shifts is unsure by about that much, and those from the blank were mostly more negative than the measured ones.", "threshold_shift_of_all_cells_V": {"mean": -0.274, "standard_error": 0.07, "cells": 127, "mean_from_the_stack_with_no_layer": -0.013}, "r2SCAN": {"vacuum_step_hafnia_less_silica_eV": -0.657, "slab_gap_eV": 4.565, "highest_filled_state_shares": {"O": 0.94, "Si": 0.0, "Hf": 0.05, "Zr": 0.0, "Eu": 0.01}, "lowest_empty_state_shares": {"O": 0.15, "Si": 0.0, "Hf": 0.84, "Zr": 0.01, "Eu": 0.01}, "threshold_shift_V": -0.893, "largest_force_left_eV_per_angstrom": 0.108, "dopants": {"Eu": {"effective_coordination_number": 5.6, "oxygen_bond_angstrom": 2.326, "share_of_its_oxygens_on_Si": 0.29, "share_of_its_oxygens_on_Hf": 0.67}, "Zr": {"effective_coordination_number": 4.87, "oxygen_bond_angstrom": 2.05, "share_of_its_oxygens_on_Si": 0.28, "share_of_its_oxygens_on_Hf": 0.56}}, "Si_O_Si_bridges": 43, "oxygens_on_one_Si": 10, "O_O_bonds": 0}, "structure_from_the_learned_potentials": {"cell_angstrom": [10.5, 10.5, 29.0], "elements": "O O Si O O O O O O O Si O O O Si Si O O Si Si O O Si Si O O Si O Si Si O Si Si Si Si Si O Si Si O Si O Si O O O O O Si O O O O O O Si O O O O O O O Si O O Si O O O O O Hf O O Hf O O O O O Hf Hf Hf O Hf O O O O Hf O O O Hf O O Hf Hf O O O O O O O Hf O O O Hf Hf Hf O O O O O O O O Hf O O O Hf Hf Hf O Hf O Hf O O Hf O O O O Hf Hf Hf O O O O O O O Zr O Eu O Eu O O Eu O O Zr O O O Eu Zr Zr", "tags": "0101110100101101000010010111110001110000000001010000111101111101111110002112122122111122222122111122112112122111211221212211211212222112112212211111111111111111111111", "positions_angstrom": [[8.918, 8.432, 8.24], [3.365, 0.436, 12.073], [9.775, 1.052, 7.006], [8.094, 10.16, 9.903], [8.714, 6.989, 13.32], [5.793, 0.171, 10.975], [4.837, 8.443, 7.838], [7.868, 4.688, 14.789], [6.283, 1.078, 8.454], [0.777, 1.049, 6.419], [5.145, 7.798, 13.104], [5.702, 6.305, 5.409], [0.357, 9.817, 10.004], [5.057, 6.733, 9.838], [7.134, 6.383, 6.282], [0.993, 4.634, 13.672], [3.78, 4.45, 5.154], [2.109, 9.531, 5.294], [1.842, 8.138, 6.135], [5.511, 2.351, 7.808], [0.19, 8.862, 13.072], [2.535, 3.349, 7.108], [4.111, 5.93, 5.805], [7.962, 3.748, 10.285], [6.579, 3.515, 7.585], [0.254, 3.216, 13.368], [0.545, 0.972, 9.794], [3.026, 3.003, 12.14], [9.263, 8.271, 12.486], [9.333, 9.098, 9.706], [4.159, 5.885, 7.429], [8.142, 3.76, 7.307], [2.794, 3.078, 8.677], [9.755, 2.497, 12.326], [2.806, 4.394, 11.396], [8.844, 6.028, 14.654], [8.94, 2.442, 6.707], [2.239, 0.499, 5.992], [9.228, 8.556, 6.649], [8.087, 7.658, 5.88], [5.133, 6.892, 8.272], [8.111, 5.044, 6.282], [3.501, 2.99, 5.844], [4.367, 2.756, 8.877], [4.866, 2.257, 6.334], [0.07, 1.616, 11.205], [2.849, 6.98, 5.486], [6.779, 4.81, 10.603], [3.508, 9.333, 8.167], [3.264, 0.193, 7.273], [6.653, 6.576, 7.824], [2.259, 8.384, 7.704], [9.338, 7.954, 10.863], [10.425, 5.547, 14.483], [1.613, 5.194, 12.232], [4.299, 10.027, 11.142], [0.204, 7.961, 6.192], [2.456, 4.245, 9.78], [7.38, 2.218, 10.4], [6.126, 6.846, 12.203], [4.234, 8.618, 11.986], [4.792, 3.964, 15.421], [8.663, 4.085, 8.818], [6.923, 0.747, 9.91], [3.582, 9.755, 9.714], [9.032, 3.716, 11.503], [5.601, 5.824, 11.067], [1.848, 1.775, 9.21], [8.86, 1.533, 13.31], [9.102, 10.183, 6.397], [2.8, 1.732, 5.061], [9.939, 0.973, 8.626], [10.362, 8.082, 23.512], [5.151, 10.483, 20.17], [1.364, 2.726, 19.518], [6.862, 2.835, 23.515], [1.674, 5.201, 20.213], [1.615, 4.128, 23.886], [3.362, 1.359, 22.125], [5.175, 7.892, 20.129], [10.36, 9.334, 21.929], [3.362, 2.833, 23.513], [5.081, 0.996, 18.306], [10.339, 9.1, 19.795], [8.528, 0.032, 20.283], [7.234, 0.197, 13.684], [8.612, 1.689, 23.939], [3.362, 6.61, 22.127], [6.863, 6.609, 22.126], [8.611, 9.378, 23.887], [8.612, 5.497, 22.414], [8.665, 7.987, 19.959], [10.363, 6.612, 22.123], [1.611, 1.687, 23.937], [1.682, 0.985, 18.472], [9.383, 1.972, 16.664], [3.306, 10.256, 18.425], [10.362, 4.061, 19.818], [3.362, 8.084, 23.514], [5.112, 1.687, 23.938], [1.622, 10.488, 20.266], [1.623, 7.922, 20.064], [10.362, 1.361, 22.126], [5.262, 2.66, 19.668], [5.968, 8.913, 13.982], [5.113, 6.937, 23.939], [3.057, 9.086, 16.568], [6.861, 9.333, 21.93], [10.361, 4.084, 21.932], [6.961, 10.348, 18.203], [6.95, 9.088, 19.852], [8.488, 1.217, 18.261], [6.864, 8.082, 23.514], [2.212, 6.986, 16.37], [8.622, 2.803, 19.46], [5.108, 4.128, 23.887], [8.609, 4.129, 23.889], [3.408, 5.14, 18.118], [6.862, 1.36, 22.127], [3.373, 2.226, 18.094], [8.614, 6.937, 23.939], [5.112, 0.247, 22.414], [0.05, 7.859, 18.137], [1.576, 10.498, 16.609], [3.362, 4.084, 21.929], [3.379, 3.76, 19.581], [6.854, 3.933, 19.793], [1.611, 0.248, 22.411], [5.072, 5.147, 20.234], [5.112, 5.498, 22.414], [5.111, 9.378, 23.887], [8.611, 0.248, 22.414], [6.862, 4.082, 21.931], [3.423, 7.767, 18.301], [3.411, 8.96, 19.958], [1.61, 9.378, 23.885], [6.594, 2.219, 17.325], [8.609, 5.205, 20.274], [3.362, 9.332, 21.929], [10.362, 2.833, 23.515], [1.61, 6.58, 18.432], [1.611, 5.498, 22.414], [1.611, 6.937, 23.939], [4.871, 10.023, 16.573], [6.81, 7.772, 18.214], [4.203, 6.78, 13.93], [10.243, 0.179, 18.431], [2.286, 4.309, 14.627], [4.258, 5.106, 11.563], [2.001, 9.786, 13.13], [1.601, 0.942, 14.067], [10.222, 0.667, 15.292], [8.098, 10.213, 15.339], [3.477, 2.369, 14.009], [8.465, 6.953, 15.953], [6.771, 5.094, 18.197], [8.706, 6.532, 18.2], [6.006, 1.835, 14.236], [8.206, 9.48, 12.54], [6.6, 3.271, 15.557], [5.099, 6.873, 16.465], [0.029, 5.183, 18.199], [2.987, 9.088, 14.589], [6.626, 8.637, 16.203], [3.643, 5.798, 15.543], [5.174, 6.499, 18.552]]}, "structure_after_r2SCAN": {"cell_angstrom": [10.5, 10.5, 29.0], "elements": "O O Si O O O O O O O Si O O O Si Si O O Si Si O O Si Si O O Si O Si Si O Si Si Si Si Si O Si Si O Si O Si O O O O O Si O O O O O O Si O O O O O O O Si O O Si O O O O O Hf O O Hf O O O O O Hf Hf Hf O Hf O O O O Hf O O O Hf O O Hf Hf O O O O O O O Hf O O O Hf Hf Hf O O O O O O O O Hf O O O Hf Hf Hf O Hf O Hf O O Hf O O O O Hf Hf Hf O O O O O O O Zr O Eu O Eu O O Eu O O Zr O O O Eu Zr Zr", "tags": "0101110100101101000010010111110001110000000001010000111101111101111110002112122122111122222122111122112112122111211221212211211212222112112212211111111111111111111111", "positions_angstrom": [[8.918, 8.432, 8.24], [3.525, 0.415, 12.115], [9.775, 1.052, 7.006], [8.148, 10.158, 9.882], [8.764, 6.84, 13.142], [5.879, 0.105, 10.961], [4.837, 8.443, 7.838], [7.919, 4.608, 14.637], [6.283, 1.078, 8.454], [0.777, 1.049, 6.419], [5.111, 7.751, 13.023], [5.702, 6.305, 5.409], [0.4, 9.823, 9.986], [5.03, 6.696, 9.826], [7.134, 6.383, 6.282], [1.013, 4.576, 13.629], [3.78, 4.45, 5.154], [2.109, 9.531, 5.294], [1.842, 8.138, 6.135], [5.511, 2.351, 7.808], [0.237, 8.727, 12.992], [2.535, 3.349, 7.108], [4.111, 5.93, 5.805], [7.97, 3.742, 10.28], [6.579, 3.515, 7.585], [0.253, 3.152, 13.36], [0.568, 0.98, 9.769], [2.927, 2.932, 11.98], [9.314, 8.159, 12.389], [9.379, 9.089, 9.687], [4.159, 5.885, 7.429], [8.142, 3.76, 7.307], [2.794, 3.078, 8.677], [9.762, 2.492, 12.272], [2.759, 4.37, 11.333], [8.874, 5.948, 14.516], [8.94, 2.442, 6.707], [2.239, 0.499, 5.992], [9.228, 8.556, 6.649], [8.087, 7.658, 5.88], [5.133, 6.892, 8.272], [8.111, 5.044, 6.282], [3.501, 2.99, 5.844], [4.367, 2.756, 8.877], [4.866, 2.257, 6.334], [0.093, 1.646, 11.151], [2.849, 6.98, 5.486], [6.742, 4.75, 10.577], [3.508, 9.333, 8.167], [3.264, 0.193, 7.273], [6.653, 6.576, 7.824], [2.259, 8.384, 7.704], [9.412, 7.886, 10.767], [10.463, 5.497, 14.442], [1.576, 5.162, 12.179], [4.368, 9.999, 11.116], [0.204, 7.961, 6.192], [2.415, 4.279, 9.713], [7.423, 2.197, 10.387], [6.116, 6.793, 12.156], [4.194, 8.549, 11.879], [4.867, 3.901, 15.292], [8.663, 4.085, 8.818], [6.973, 0.734, 9.883], [3.606, 9.797, 9.701], [9.051, 3.739, 11.483], [5.571, 5.764, 11.04], [1.875, 1.762, 9.187], [8.819, 1.495, 13.149], [9.102, 10.183, 6.397], [2.8, 1.732, 5.061], [9.939, 0.973, 8.626], [10.44, 8.06, 23.31], [5.222, 10.456, 19.984], [1.431, 2.702, 19.312], [6.94, 2.813, 23.312], [1.76, 5.165, 20.033], [1.693, 4.106, 23.684], [3.44, 1.337, 21.923], [5.246, 7.87, 19.972], [10.438, 9.312, 21.726], [3.44, 2.811, 23.31], [5.136, 0.957, 18.14], [10.419, 9.084, 19.606], [8.6, 0.022, 20.086], [7.246, 0.144, 13.496], [8.69, 1.667, 23.737], [3.44, 6.588, 21.925], [6.941, 6.587, 21.924], [8.688, 9.356, 23.684], [8.69, 5.475, 22.212], [8.749, 7.987, 19.774], [10.441, 6.59, 21.921], [1.689, 1.665, 23.735], [1.751, 0.956, 18.301], [9.381, 1.976, 16.498], [3.355, 10.214, 18.27], [10.439, 4.019, 19.639], [3.44, 8.062, 23.312], [5.19, 1.665, 23.736], [1.67, 10.475, 20.081], [1.694, 7.902, 19.899], [10.439, 1.339, 21.924], [5.335, 2.638, 19.476], [5.94, 8.918, 13.812], [5.191, 6.915, 23.736], [3.111, 9.038, 16.438], [6.939, 9.311, 21.728], [10.439, 4.062, 21.73], [7.023, 10.298, 18.023], [7.021, 9.056, 19.676], [8.535, 1.189, 18.095], [6.941, 8.06, 23.311], [2.259, 6.929, 16.25], [8.688, 2.789, 19.26], [5.186, 4.106, 23.685], [8.686, 4.107, 23.686], [3.49, 5.082, 17.922], [6.94, 1.338, 21.925], [3.444, 2.178, 17.941], [8.692, 6.915, 23.737], [5.19, 0.225, 22.212], [0.158, 7.849, 17.965], [1.682, 10.487, 16.44], [3.44, 4.061, 21.726], [3.453, 3.728, 19.396], [6.923, 3.899, 19.618], [1.689, 0.226, 22.209], [5.138, 5.114, 20.056], [5.19, 5.476, 22.212], [5.189, 9.356, 23.685], [8.688, 0.226, 22.211], [6.94, 4.06, 21.728], [3.493, 7.717, 18.157], [3.486, 8.917, 19.785], [1.688, 9.356, 23.682], [6.636, 2.148, 17.162], [8.69, 5.168, 20.085], [3.44, 9.31, 21.727], [10.44, 2.811, 23.312], [1.681, 6.547, 18.28], [1.689, 5.476, 22.212], [1.689, 6.915, 23.737], [4.883, 10.024, 16.414], [6.864, 7.73, 18.082], [4.182, 6.728, 13.845], [10.304, 0.154, 18.214], [2.327, 4.239, 14.537], [4.228, 5.044, 11.528], [2.05, 9.639, 12.975], [1.594, 0.806, 13.84], [10.252, 0.582, 15.159], [8.097, 10.203, 15.156], [3.522, 2.211, 13.845], [8.48, 6.92, 15.765], [6.82, 5.044, 18.026], [8.783, 6.477, 18.019], [6.023, 1.754, 14.053], [8.265, 9.37, 12.462], [6.662, 3.175, 15.385], [5.131, 6.849, 16.324], [0.146, 5.135, 18.03], [3.007, 9.011, 14.475], [6.674, 8.624, 16.054], [3.682, 5.695, 15.47], [5.246, 6.466, 18.396]]}, "run_times": ["melt and quench of 2 cells with the learned potential PET-MAD, 64 runs (166 atoms): 3,130 to 5,239 s each on 4 vCPUs (AMD EPYC, Intel Xeon).", "r²SCAN relaxation in VASP, 128 runs (166 atoms): 823 to 12,157 s each on 16 vCPUs (AMD EPYC, Intel Xeon).", "HSE06 single point in VASP, 4 runs (166 atoms): 1,653 to 2,322 s each on 16 vCPUs (AMD EPYC, Intel Xeon)."]}